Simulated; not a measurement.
{"formula": "TaCoAu2", "space_group": "P4mm", "property": "plasma frequency and Fermi velocity", "method": {"name": "r²SCAN", "program": "The DFT code and BoltzTraP2 26.3.1", "known_error": "In our tests on 28 metals, its plasma frequencies missed the measured ones by 13% in the median and were mostly too high, most of all in the magnets Fe and FeSn, at 1.7 and 2.6 times the measured."}, "notes": ["BoltzTraP2 interpolated the bands from 968 irreducible k-points. The sums over the Fermi surface are at 300 K, without spin–orbit coupling. The plasma frequency is Drude's, unscreened. All electrons are taken to have one mean free path λ, which isn't calculated. Correlations that make electrons heavier are left out.", "These are the figures of the magnetic order that is given, and can change much with that order.", "The remaining notes are on the crystal's structure and ground state.", "r²SCAN puts the magnetic metals Cr, Fe and Co too low in energy beside many of their compounds, so one that has been made can seem unstable, most of all where that element is among its competing phases.", "r²SCAN can give a metal moments that are too large, or that the real one lacks, and can choose the wrong order."], "structure": {"cell": {"a": 3.215, "c": 6.188}, "sites": [["Ta", "1a", 0, 0, 0], ["Co", "1b", 0.5, 0.5, 0.2128], ["Au", "1a", 0, 0, 0.4545], ["Au", "1b", 0.5, 0.5, 0.7328]], "relaxed_in": "r²SCAN", "starting_structure": "a calculated one from the Alexandria database"}, "values": {"plasma_frequency_eV": 3.94, "rms_fermi_velocity_1e5_m_per_s": 4.07, "resistivity_times_mean_free_path_1e-16_ohm_m2": 14.1, "lowest_plasma_frequency_eV": 3.05, "highest_plasma_frequency_eV": 4.31, "resistivity_times_mean_free_path_along_best_axis_1e-16_ohm_m2": 11.8, "resistivity_times_mean_free_path_along_worst_axis_1e-16_ohm_m2": 23.0}, "ground_state": {"method": "r²SCAN", "program": "dft", "energy_above_hull_meV_per_atom": 89, "magnetic_order": "antiferromagnetic"}, "notes_on_the_results": {"notes": ["The plasma frequency is 4.31 eV in the ab plane and 3.05 along c, with a root mean square of 3.94. On their own k-mesh, these sums have 0.57 states per eV and atom at the Fermi level.", "The resistivity times λ is 11.8 × 10⁻¹⁶ Ω m² in the ab plane and 23.0 along c, with a harmonic mean of 14.1."]}, "run_times": {"this_property": ["r²SCAN single point with band energies, 8 runs (8 atoms, 720 k-points, spin-polarised): from 19 s (bands at 484 k-points) to 70 s (bands at 320 k-points) on 16 vCPUs, summing to 5.9 min.", "BoltzTraP2, band interpolation and Boltzmann transport, 4 runs (8 atoms, 12 bands): from 5 s (70 irreducible k-points) to 10 s (968 irreducible k-points) on 4 vCPUs (Intel Xeon), summing to 28 s.", "Together these used 96 vCPU-minutes."]}}